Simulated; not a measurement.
{"material": "amorphous Zr₅₉Ta₃₆W₅", "family": "amorphous metals", "design": {"base": "Zr", "second": "W", "second_percent": 5, "third": "Ta", "third_percent": 36, "fourth": null, "fourth_percent": 0}, "nominal_atomic_percent": {"Ta": 36.0, "W": 5.0, "Zr": 59.0}, "method": "The learned potential PET-MAD-S 1.6 cooled 6 melts of about 100 atoms (starting temperature 2400 to 2700 K) at 19 to 190 K/ps, with its pressure corrected to DFT's, to 45% of their starting temperature, and then to 300 K in a few ps. r²SCAN then relaxed each glass's atoms and volume at 0 K. So fast a quench leaves more disorder than a real glass has, and the composition may really crystallise or unmix. VASP then calculated the cells in r²SCAN at one k-point, without spin. A cell counts as relaxed if no force is over 0.15 eV/Å. For the moduli, our DFT code relaxed the atoms of each cell further, to a tolerance of 0.01 eV/Å, in r²SCAN at one k-point, at VASP's volume and with spin treated as in VASP. In the cells that gave moduli, atoms moved by up to 0.81 Å, so some of the moduli are of a slightly different structure from the other values'. Our DFT code then relaxed the atoms again under each of six strains, at ±1%. A cell gives no moduli if an atom then moves by over 0.15 Å. The cells that stay elastic may be stiffer than the others. One k-point is coarse for a metal, so a finer mesh could move the moduli either way. The moduli are Voigt's averages, an upper bound. Neighbours are counted within the mean of their solid-angle shells, and their means are over the atoms. The mean bond length averages each kind of bond's median. The formation energy is from the elements' crystals and molecules, whose runs had their own cutoff and k-meshes, with no correction.", "check_against_measurements": {"summary": "Against measurements on amorphous metals, this method's mean error, and its root-mean-square error in a change, were: density 3% high and 9% (31 cases); Young's modulus 9% low and 17% (58 cases, and 2 with no value). Over amorphous materials of all sorts, they were 1% high and 2% for 50 bond lengths, and 1% high and 13% for 53 coordination numbers. No formation energy or thermal conductivity was compared. Magnetisations were compared almost only for alloys rich in Fe, Co and Ni. The spins start parallel, so a dilute alloy can keep a moment here and really be no ferromagnet, as Co₄₅Y₅₅ did, with 0.12 T. Moduli for which DFT relaxed the atoms under strain, as here, weren't compared with measurements. In those that were, a learned potential proposed how the atoms shift, which relaxes them less fully, and so gives stiffer values. So this record's method is probably further below measured moduli, on average, than that comparison shows.", "properties": {"density": {"bar": "missed, with an error in a change of 9%, against a bar of 5.5% and 80% for predicting no change", "least_change_taken_as_resolved": "10%"}, "Young's modulus": {"bar": "unchecked", "least_change_taken_as_resolved": "22%"}}}, "caution": "Some of these results are doubtful; see the notes after them.", "density_g_per_cm3": {"mean": 10.064, "standard_error": 0.006, "cells": 5}, "youngs_modulus_gpa": {"mean": 62.384, "standard_error": 2.059, "cells": 4}, "mean_coordination": {"mean": 12.516, "standard_error": 0.043, "cells": 5}, "mean_bond_length_angstrom": {"mean": 3.119, "standard_error": 0.003, "cells": 5}, "formation_energy_ev_per_atom": {"mean": 0.183, "standard_error": 0.005, "cells": 5}, "reuss_lower_bound_on_youngs_modulus_gpa": 57.403, "neighbours": {"Ta": {"Ta": {"number": 4.256, "median_distance_angstrom": 2.921}, "W": {"number": 0.611, "median_distance_angstrom": 2.861}, "Zr": {"number": 7.1, "median_distance_angstrom": 3.104}}, "W": {"Ta": {"number": 4.4, "median_distance_angstrom": 2.861}, "W": {"number": 0.4, "median_distance_angstrom": 2.808}, "Zr": {"number": 7.2, "median_distance_angstrom": 3.087}}, "Zr": {"Ta": {"number": 4.332, "median_distance_angstrom": 3.104}, "W": {"number": 0.61, "median_distance_angstrom": 3.087}, "Zr": {"number": 7.953, "median_distance_angstrom": 3.23}}}, "notes_on_the_results": {"remarks": ["3 of the 6 melts showed Bragg peaks at first, and ended amorphous only when cooled again, faster.", "1 of the 6 melts ended with crystallites or stacked layers, and is left out.", "Cell 1 gave no elastic constants. An atom moved by over 0.15 Å under a strain of 1%, which doesn't count as elastic."]}, "run_times": ["tight r²SCAN relaxation in our DFT code, 5 runs (100 atoms): 47 to 161 s each on 16 vCPUs (AMD EPYC).", "r²SCAN relaxations in our DFT code at a strain of each sign, 25 runs (100 atoms): 74 to 199 s each on 16 vCPUs (AMD EPYC, Intel Xeon)."]}